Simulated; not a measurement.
{"series": "Splitting the dimer of M(NEtMe)3, in the gas", "what_changes": "the central atom, M", "about": "These values are gathered from the members' own records, and the series may have further members that aren't given here. A pair of members is compared in the methods that have both. The methods disagree on it if two put it in opposite orders, each by more than any stated margin, and it's otherwise too close to tell if one is within that margin. Signs are counted likewise. A percentage is null where the mean size is within the margin. Agreement between methods doesn't show that they're right.", "quantities": [{"quantity": "the reaction's enthalpy at 298 K, in kJ/mol", "methods_and_checks": ["Single points, in Gaussian bases, on PBE0-D3(BJ) structures, with shared vibrational and spin–orbit terms. CCSD(T) is in a triple-zeta basis, with MP2's correction to quadruple zeta. A member may never have been made. The check that follows covers only the members that are marked as within it. On 20 measured enthalpies of splitting dimers (halides of Li, Na, K, Al, Ga, In, Sn and Fe, and Al2Me6), ωB97M-V is off by a mean of 5 kJ/mol (3.1%), and passes the marks that were set beforehand."], "members": [{"member": "Sc(NEtMe)3", "note": "The dimer is bridged by 2 NEtMe.", "ωB97M-V": 253.1, "PBE0-D3(BJ)": 246.7, "r²SCAN-D4": 236.2, "ωB97M(2)": 256.4}, {"member": "Y(NEtMe)3", "note": "The dimer is bridged by 2 NEtMe.", "ωB97M-V": 248.0, "PBE0-D3(BJ)": 241.0, "r²SCAN-D4": 224.9, "ωB97M(2)": 246.4}, {"member": "La(NEtMe)3", "note": "The dimer is bridged by 2 NEtMe.", "ωB97M-V": 211.9, "PBE0-D3(BJ)": 202.8, "r²SCAN-D4": 190.0, "ωB97M(2)": 213.9}, {"member": "Lu(NEtMe)3", "note": "The dimer is bridged by 2 NEtMe.", "ωB97M-V": 264.8, "PBE0-D3(BJ)": 255.1, "r²SCAN-D4": 244.1, "ωB97M(2)": 264.0}, {"member": "B(NEtMe)3", "note": "The lowest dimer found is a loose pair, with no bonded bridge. By the learned potential, [B(NEtMe)3]2 has a rearranged form, with 2 C–H bonds broken and 2 C–N bonds broken and 2 C–C bonds formed and 2 N–H bonds formed, that is about 16 kJ/mol lower. The values are for the intact form.", "ωB97M-V": 31.1, "PBE0-D3(BJ)": 26.3, "r²SCAN-D4": 25.8, "ωB97M(2)": 25.9}, {"member": "Al(NEtMe)3", "note": "The dimer is bridged by 2 NEtMe.", "ωB97M-V": 214.7, "PBE0-D3(BJ)": 208.8, "r²SCAN-D4": 202.7, "ωB97M(2)": 204.4}, {"member": "Ga(NEtMe)3", "note": "The dimer is bridged by 2 NEtMe.", "ωB97M-V": 176.7, "PBE0-D3(BJ)": 164.4, "r²SCAN-D4": 163.8, "ωB97M(2)": 172.7}, {"member": "In(NEtMe)3", "note": "The dimer is bridged by 2 NEtMe.", "ωB97M-V": 198.6, "PBE0-D3(BJ)": 185.7, "r²SCAN-D4": 183.0, "ωB97M(2)": 197.0}], "agreement": {"margin": 4.0, "all methods": {"on_each_member's_sign": {"agree": 8, "disagree": 0}, "on_each_pair's_order": {"agree": 27, "disagree": 1}}, "PBE0-D3(BJ) against ωB97M-V": {"on_each_member's_sign": {"agree": 8, "disagree": 0}, "on_each_pair's_order": {"agree": 27, "disagree": 0, "too_close_to_tell": 1}, "mean_difference": -8.51, "mean_absolute_difference_as_percent_of_the_mean_size": 4.3, "mean_absolute_difference_in_changes_between_members_as_percent_of_their_mean_size": 4.6}, "r²SCAN-D4 against ωB97M-V": {"on_each_member's_sign": {"agree": 8, "disagree": 0}, "on_each_pair's_order": {"agree": 27, "disagree": 0, "too_close_to_tell": 1}, "mean_difference": -16.1, "mean_absolute_difference_as_percent_of_the_mean_size": 8.0, "mean_absolute_difference_in_changes_between_members_as_percent_of_their_mean_size": 9.2}, "ωB97M(2) against ωB97M-V": {"on_each_member's_sign": {"agree": 8, "disagree": 0}, "on_each_pair's_order": {"agree": 27, "disagree": 0, "too_close_to_tell": 1}, "mean_difference": -2.28, "mean_absolute_difference_as_percent_of_the_mean_size": 1.8, "mean_absolute_difference_in_changes_between_members_as_percent_of_their_mean_size": 6.5}}}]}